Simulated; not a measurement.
{"formula": "Ba2AuGa4Ge3", "space_group": "P-4m2", "property": "Bader charges", "method": {"name": "r²SCAN, with Bader's analysis of the density", "program": "our DFT code", "known_error": "In our tests on over 100 crystals, our DFT code's and VASP's mean charges of an element differed by 0.01 e in the median, and by about 0.3 e at most, in perchlorates, where our DFT code's match a calculation with all the electrons."}, "notes": ["Sites are numbered by element in the order of the structure's list, and are given only where an element's atoms differ by 0.05 e or more.", "A Bader charge is not an oxidation state: in a salt it's usually smaller, and in an alloy it also counts how the atoms share the space.", "Our own script averages the atoms' charges, and gives any maximum of the density on a bond between two like atoms of a non-metal or metalloid to those atoms.", "Electrons between the atoms, as in an electride, count as an atom's unless the density has a maximum there.", "The values leave out spin–orbit coupling."], "structure": {"cell": {"a": 4.7, "c": 10.367}, "sites": [["Ba", "2g", 0, 0.5, 0.2485], ["Au", "1a", 0, 0, 0], ["Ga", "1c", 0.5, 0.5, 0.5], ["Ga", "1d", 0, 0, 0.5], ["Ga", "2g", 0, 0.5, 0.8792], ["Ge", "1b", 0.5, 0.5, 0], ["Ge", "2g", 0, 0.5, 0.6246]], "relaxed_in": "r²SCAN", "starting_structure": "a calculated one from the Alexandria database"}, "values": {"mean_charges_e": {"Ba": 1.27, "Au": -1.01, "Ga": 0.09, "Ge": -0.64}, "charges_of_unlike_sites_e": {"Ga1": 0.01, "Ga2": 0.04, "Ga3": 0.16, "Ge1": -0.46, "Ge2": -0.72}, "mean_basin_volumes_Å3": {"Ba": 26.0, "Au": 26.8, "Ga": 19.1, "Ge": 24.6}}, "ground_state": {"method": "r²SCAN", "program": "our DFT code", "energy_above_hull_meV_per_atom": 69, "magnetic_order": "none"}, "run_times": {"this_property": ["Our DFT code, r²SCAN single point with Bader charges (10 atoms, 384 k-points): 44 s on 4 vCPUs (AMD EPYC)."]}}